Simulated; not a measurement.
{"formula": "LaY2Ag", "space_group": "P4/mmm", "property": "electric field gradients and quadrupole couplings", "method": {"name": "r²SCAN", "program": "dft", "known_error": "These runs use the DFT code's usual PAW data, as the ground state did."}, "notes": ["The gradients are for atoms at rest. Vzz is the tensor's principal value of largest size. A coupling is the size of eQVzz/h, for the isotope's tabulated quadrupole moment Q (Stone, IAEA, INDC(NDS)-0833, 2021).", "The gradients are those of the magnetic state, whose order, uneven filling of the orbitals or slight distortion can give a site a gradient or an asymmetry that the structure's symmetry forbids. Where it makes a site's atoms differ, the largest is given. An NQR line leaves out the hyperfine field of that order, which would split it."], "caution": "Some of these results are doubtful; see the notes after them.", "values": {"sites": {"La": {"Vzz_1e21_V_per_m2": -0.86, "asymmetry": 0.0, "Vzz_axis": "along c", "isotope": "139La", "quadrupole_coupling_size_MHz": 4.27, "highest_NQR_line_MHz": 0.915}, "Y": {"Vzz_1e21_V_per_m2": 3.5, "asymmetry": 0.0}, "Ag": {"Vzz_1e21_V_per_m2": -1.16, "asymmetry": 0.0}}}, "structure": {"cell": {"a": 3.695, "c": 8.669}, "sites": [["La", "1a", 0, 0, 0], ["Y", "2h", 0.5, 0.5, 0.2979], ["Ag", "1b", 0, 0, 0.5]], "relaxed_in": "r²SCAN", "starting_structure": "a calculated one from the Alexandria database"}, "ground_state": {"method": "r²SCAN", "program": "dft", "energy_above_hull_meV_per_atom": null, "magnetic_order": "antiferromagnetic"}, "notes_on_the_results": {"notes": ["At Y and Ag, a coarser mesh of k-points may change the gradient by up to a quarter, or by 0.04 × 10²¹ V/m² where it is small.", "The remaining notes are on the crystal's structure and ground state.", "DFT often gives a metal weak moments that the real one lacks, so this one's may not be real.", "We don't give the energy above the hull, which is in doubt."]}, "run_times": {"this_property": ["r²SCAN single point with electric field gradients (4 atoms, 8,100 k-points, spin-polarised): 49 s on 16 vCPUs (AMD EPYC).", "r²SCAN single point with electric field gradients on a coarser k-mesh as a check (4 atoms, 3,388 k-points, spin-polarised): 3.7 min on 4 vCPUs (Intel Xeon).", "Together these used 28 vCPU-minutes."]}}